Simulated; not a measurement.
{"formula": "Rh3Cu2Sb", "space_group": "P-3m1", "property": "Mössbauer parameters", "of": {"nucleus": "121Sb"}, "method": {"name": "r²SCAN", "program": "dft", "known_error": "In our tests its isomer shifts missed 16 measured ones by 0.5 mm/s on average, and its quadrupole couplings missed 83 measured ones of various elements, three of them Sb's, by 10% in the median."}, "notes": ["The parameters are for atoms at rest. Velocities are for the γ ray of 37.13 keV. The coupling is eQVzz, for the ground level's tabulated quadrupole moment Q of −543 mb (Stone, IAEA, INDC(NDS)-0833, 2021).", "The isomer shift is against InSb, from the density at the nucleus by a straight line that is fitted to the measured shifts of 16 sites. In our tests that line put InSb itself at +0.47 mm/s, and not at zero. How well it ranks similar crystals hasn't been tested.", "Spin–orbit coupling is left out, which can move the gradients at and beside Sb. In our tests it moved some heavy elements' by next to nothing, and Bi's in Bi₂Se₃ by over half."], "structure": {"cell": {"a": 4.285, "c": 5.282}, "sites": [["Rh", "1a", 0, 0, 0], ["Rh", "2d", "1/3", "2/3", 0.3367], ["Cu", "2d", "1/3", "2/3", 0.8563], ["Sb", "1b", 0, 0, 0.5]], "relaxed_in": "r²SCAN", "starting_structure": "a calculated one from the Open Quantum Materials Database"}, "values": {"sites": {"Sb": {"isomer_shift_mm_per_s": 3.13, "quadrupole_coupling_mm_per_s": -1.06, "Vzz_1e21_V_per_m2": 2.42, "asymmetry": 0, "Vzz_axis": "along c (towards a neighbouring Rh)"}}}, "ground_state": {"method": "r²SCAN", "program": "dft", "energy_above_hull_meV_per_atom": 0, "magnetic_order": "none"}, "notes_on_the_results": {"notes": ["By Löwdin's projections, Sb's valence shell holds 1.46 s and 3.25 p electrons, of which the p orbital along the axis of Vzz holds 1.08 electrons, and the two across it 1.09 each on average. These counts move charge from anions to cations, so they compare only between sites with like neighbours, and to about 0.03 electron. In our tests an imbalance of under 0.2 electron followed the gradient poorly. In a few test crystals an s electron was worth about −19 mm/s of shift, and a p electron +1."]}, "run_times": {"this_property": ["r²SCAN single point with electric field gradients (6 atoms, 5,808 k-points): 22 s on 16 vCPUs (AMD EPYC).", "r²SCAN single point with electric field gradients (6 atoms, 2,304 k-points): 33 s on 4 vCPUs (AMD EPYC).", "r²SCAN single point (6 atoms, 1,152 k-points): 23 s on 4 vCPUs (AMD EPYC).", "Together these used 9.6 vCPU-minutes."]}}